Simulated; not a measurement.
{"material": "amorphous Si₉₅H₅ at 2.196 g/cm³", "family": "covalent amorphous films", "design": {"base": "Si", "second": "H", "second_percent": 5, "third": null, "third_percent": 0, "fourth": null, "fourth_percent": 0, "packing": 95}, "nominal_atomic_percent": {"H": 5.0, "Si": 95.0}, "method": "One cell of this glass, which learned potentials quenched from the melt and DFT then relaxed. One cell's values scatter about the glass's. Springs hindered gas molecules from forming while it was hot, and where there is Si they also hinder any O from bonding to C or H. The density is an input. So fast a quench leaves far more dangling bonds than a real film has, and the composition may really crystallise or unmix. VASP then calculated the cells in r²SCAN+rVV10 at one k-point, without spin. A cell counts as relaxed if no force is over 0.15 eV/Å. A learned potential proposes how the ions follow a strain or a field, and directions in which it slides are pinned. That can leave one cell's modulus a fifth too high. The moduli are Voigt's averages, an upper bound. Neighbours are counted within 0.4 Å of the sum of their covalent radii but not across four-membered rings, and their means are over the atoms other than hydrogen. The mean bond length averages each kind of bond's median, and leaves out bonds to hydrogen. The formation energy is from the elements' crystals and molecules, whose runs had their own cutoff and k-meshes, with no correction. The electrons' responses are plain r²SCAN's. The spectrum is of independent electrons on a finer mesh, with the empty bands raised by HSE06's shift. The index is at 633 nm, from ε∞ in a finite field, with that spectrum's dispersion. A defect's absorption can pull a cell's index below √ε∞.", "check_against_measurements": {"summary": "Against measurements on deposited films, at their measured densities, this method's mean error, and its root-mean-square error in a change, were: Young's modulus 15% high and 31% (9 cases, and 4 with no value); index 31% high and 76% (10 cases, and 7 with no value); dielectric constant κ 4% low and 23% (13 cases, and 1 with no value). Over amorphous materials of all sorts, they were 1% high and 2% for 50 bond lengths, and 1% high and 13% for 53 coordination numbers. The index did no better than predicting no change. No formation energy or thermal conductivity was compared.", "properties": {"Young's modulus": {"bar": "missed, with an error in a change of 31%, against a bar of 22% and 143% for predicting no change", "least_change_taken_as_resolved": "37%"}, "dielectric constant κ": {"bar": "missed, with an error in a change of 23%, against a bar of 15% and 40% for predicting no change", "least_change_taken_as_resolved": "27%"}, "mean bond length": {"bar": "missed, with an error in a change of 2.7% among films, against a bar of 2% and 22% for predicting no change", "least_change_taken_as_resolved": "4%"}, "mean coordination number": {"bar": "missed, with an error in a change of 13% (15% among films), against a bar of 10% and 69% for predicting no change", "least_change_taken_as_resolved": "17%"}}, "failed": {"refractive index": "an error in a change of 76%, against a bar of 3.5% and 18% for predicting no change"}}, "atoms_in_the_cell": {"H": 4, "Si": 98}, "density_g_per_cm3": 2.196, "youngs_modulus_gpa": 101.798, "mean_coordination": 3.98, "mean_bond_length_angstrom": 2.36, "formation_energy_ev_per_atom": 0.286, "pressure_gpa": -0.389, "bulk_modulus_gpa": 66.122, "shear_modulus_gpa": 40.935, "hse06_gap_between_levels_at_gamma_ev": 0.397, "failures": ["It gave no response to a field. Its gap in r²SCAN is under 0.25 eV, which is too narrow for a finite field."], "structure_from_the_learned_potential": {"cubic_cell_side_angstrom": 12.774, "positions_angstrom": {"H": [[8.548, 12.61, 6.304], [11.721, 0.065, 5.123], [11.927, 2.1, 6.467], [11.361, 4.141, 2.781]], "Si": [[3.105, 7.487, 12.649], [9.522, 1.15, 10.803], [11.418, 11.536, 5.794], [4.944, 4.476, 11.92], [3.988, 7.125, 6.902], [6.468, 9.381, 1.065], [9.299, 0.221, 0.169], [8.054, 2.919, 11.256], [9.6, 11.977, 9.408], [1.783, 1.737, 8.242], [3.715, 3.756, 0.992], [8.628, 9.576, 6.694], [2.012, 7.165, 5.574], [12.652, 4.853, 7.977], [3.364, 0.299, 7.282], [3.167, 8.591, 4.062], [9.068, 5.148, 4.188], [2.924, 9.796, 0.364], [1.02, 4.788, 11.454], [10.58, 11.02, 0.242], [9.876, 7.496, 1.509], [10.596, 1.279, 1.864], [6.323, 7.201, 1.944], [1.914, 0.645, 3.689], [3.732, 11.193, 8.683], [6.734, 5.566, 0.26], [7.34, 2.442, 6.852], [10.298, 5.828, 10.817], [6.891, 6.984, 11.057], [0.464, 8.295, 6.903], [4.638, 0.819, 11.355], [6.626, 0.91, 5.161], [1.595, 3.067, 4.753], [2.346, 11.923, 5.487], [9.648, 7.896, 8.145], [0.854, 11.808, 2.304], [11.239, 6.139, 4.764], [6.779, 9.43, 8.084], [1.014, 5.76, 2.319], [11.886, 4.307, 10.154], [10.72, 10.165, 3.984], [4.851, 1.941, 6.394], [4.54, 6.812, 3.369], [1.529, 11.684, 0.029], [1.391, 10.783, 8.737], [7.306, 4.585, 5.755], [0.408, 2.863, 6.761], [3.924, 3.526, 4.934], [12.167, 11.702, 9.699], [8.277, 7.229, 3.188], [11.438, 6.753, 7.029], [9.741, 8.939, 12.437], [7.189, 10.805, 2.815], [7.398, 7.281, 8.725], [5.8, 2.708, 10.644], [9.028, 3.132, 2.707], [12.022, 4.479, 1.476], [1.874, 5.162, 9.272], [12.497, 10.724, 11.733], [7.588, 9.133, 11.8], [0.015, 8.529, 10.857], [3.208, 5.913, 1.689], [5.5, 3.34, 8.392], [1.781, 2.822, 12.753], [11.272, 11.735, 2.357], [3.235, 6.985, 9.087], [0.535, 0.927, 10.026], [11.614, 2.194, 11.055], [12.296, 2.366, 0.572], [8.493, 4.021, 0.575], [3.222, 3.329, 9.108], [2.289, 0.824, 11.606], [0.756, 5.314, 4.53], [4.615, 9.486, 7.236], [7.461, 10.708, 9.995], [10.275, 5.513, 0.355], [4.93, 10.698, 12.738], [8.295, 4.918, 10.059], [5.254, 11.499, 10.504], [5.072, 5.574, 5.36], [1.433, 8.487, 9.035], [0.456, 7.925, 1.804], [4.856, 2.764, 2.866], [7.375, 0.091, 1.578], [4.102, 10.408, 5.177], [4.121, 0.55, 2.823], [7.108, 5.112, 8.03], [5.541, 11.854, 4.103], [0.831, 7.005, 12.375], [9.482, 11.718, 7.074], [0.644, 10.658, 6.525], [8.515, 9.401, 4.289], [10.59, 8.087, 10.362], [7.083, 1.937, 3.093], [1.908, 9.632, 2.421], [11.415, 8.029, 3.206], [4.528, 6.627, 10.987], [5.152, 0.076, 0.756]]}}, "structure_relaxed_by_dft": {"cubic_cell_side_angstrom": 12.774, "positions_angstrom": {"H": [[8.563, 12.619, 6.316], [11.695, 0.071, 5.099], [11.864, 2.159, 6.445], [11.356, 4.166, 2.789]], "Si": [[3.087, 7.479, 12.628], [9.545, 1.162, 10.798], [11.411, 11.534, 5.772], [4.92, 4.456, 11.924], [4.008, 7.125, 6.899], [6.47, 9.388, 1.066], [9.298, 0.227, 0.162], [8.08, 2.919, 11.276], [9.61, 11.987, 9.394], [1.771, 1.761, 8.252], [3.694, 3.735, 1.002], [8.606, 9.561, 6.695], [2.019, 7.15, 5.583], [12.641, 4.864, 7.982], [3.336, 0.297, 7.278], [3.159, 8.563, 4.045], [9.078, 5.172, 4.168], [2.934, 9.782, 0.347], [1.006, 4.794, 11.435], [10.566, 11.022, 0.253], [9.878, 7.521, 1.517], [10.603, 1.267, 1.866], [6.307, 7.206, 1.914], [1.94, 0.634, 3.691], [3.683, 11.205, 8.708], [6.731, 5.538, 0.247], [7.351, 2.435, 6.879], [10.312, 5.863, 10.841], [6.888, 7.004, 11.082], [0.474, 8.28, 6.911], [4.656, 0.831, 11.377], [6.629, 0.912, 5.164], [1.604, 3.044, 4.773], [2.345, 11.901, 5.488], [9.641, 7.89, 8.142], [0.863, 11.807, 2.289], [11.253, 6.149, 4.758], [6.762, 9.422, 8.104], [1.019, 5.801, 2.327], [11.857, 4.31, 10.149], [10.713, 10.139, 3.986], [4.851, 1.924, 6.4], [4.534, 6.798, 3.338], [1.545, 11.669, 0.01], [1.337, 10.782, 8.713], [7.306, 4.59, 5.719], [0.379, 2.858, 6.766], [3.935, 3.528, 4.955], [12.151, 11.732, 9.71], [8.257, 7.237, 3.163], [11.432, 6.75, 7.031], [9.743, 8.94, 12.425], [7.202, 10.819, 2.808], [7.386, 7.239, 8.731], [5.828, 2.708, 10.669], [9.037, 3.139, 2.704], [12.038, 4.501, 1.485], [1.867, 5.167, 9.253], [12.483, 10.747, 11.742], [7.584, 9.139, 11.808], [0.018, 8.541, 10.837], [3.196, 5.899, 1.668], [5.5, 3.284, 8.416], [1.772, 2.821, 12.75], [11.274, 11.724, 2.365], [3.25, 6.978, 9.082], [0.556, 0.947, 10.046], [11.622, 2.207, 11.06], [12.294, 2.385, 0.582], [8.523, 4.031, 0.576], [3.213, 3.314, 9.196], [2.309, 0.823, 11.62], [0.773, 5.315, 4.528], [4.585, 9.491, 7.251], [7.454, 10.701, 10.01], [10.295, 5.539, 0.373], [4.934, 10.691, 12.75], [8.344, 4.903, 10.042], [5.236, 11.504, 10.516], [5.077, 5.584, 5.343], [1.452, 8.491, 9.041], [0.443, 7.95, 1.762], [4.862, 2.787, 2.866], [7.393, 0.102, 1.581], [4.099, 10.385, 5.164], [4.15, 0.553, 2.834], [7.132, 5.036, 8.011], [5.55, 11.838, 4.107], [0.808, 7.008, 12.349], [9.487, 11.707, 7.07], [0.631, 10.639, 6.499], [8.498, 9.386, 4.287], [10.594, 8.113, 10.351], [7.079, 1.956, 3.102], [1.939, 9.637, 2.405], [11.442, 8.027, 3.204], [4.528, 6.619, 10.99], [5.161, 0.073, 0.766]]}}, "run_times": ["melt and quenches on learned NEPs in LAMMPS, and an anneal on PET-MAD-S 1.6, 6 runs (101 to 106 atoms): 4,521 to 5,308 s each on 4 vCPUs (AMD EPYC).", "r²SCAN+rVV10 relaxation in VASP, 6 runs (101 to 106 atoms): 311 to 641 s each on 16 vCPUs (AMD EPYC, Intel Xeon).", "r²SCAN response to a field in VASP, with no result, 3 runs: 37 to 63 s each on 16 vCPUs (AMD EPYC, Intel Xeon).", "r²SCAN+rVV10 elastic constants in VASP, 6 runs (101 to 106 atoms): 507 to 1,060 s each on 16 vCPUs (AMD EPYC, Intel Xeon).", "HSE06 levels in VASP, 4 runs (101 to 106 atoms): 92 to 145 s each on 16 vCPUs (AMD EPYC).", "r²SCAN optical spectrum in VASP, 4 runs (101 to 106 atoms): 282 to 876 s each on 16 vCPUs (AMD EPYC, Intel Xeon).", "r²SCAN response to a field in VASP (105 atoms): 1,238 s on 16 vCPUs (AMD EPYC).", "r²SCAN+rVV10 force constants in VASP (105 atoms): 332 s on 16 vCPUs (AMD EPYC)."]}